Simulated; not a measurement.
{"formula": "MnRh2As", "space_group": "Immm", "property": "electric field gradients and quadrupole couplings", "method": {"name": "r²SCAN", "program": "dft", "known_error": "In our tests on 74 crystals, none a known magnet or with a U, 83 quadrupole couplings lay typically 10% from the measured ones, but small ones can be far off, and in four salts with nearly degenerate d orbitals Fe's Mössbauer splittings were mostly 1.6 to 3 times too large."}, "notes": ["The gradients are for atoms at rest. Vzz is the tensor's principal value of largest size. A coupling is the size of eQVzz/h, for the isotope's tabulated quadrupole moment Q (Stone, IAEA, INDC(NDS)-0833, 2021).", "The gradients are those of the magnetic state, whose order, uneven filling of the orbitals or slight distortion can give a site a gradient or an asymmetry that the structure's symmetry forbids. Where it makes a site's atoms differ, the largest is given. An NQR line leaves out the hyperfine field of that order, which would split it.", "The remaining notes are on the crystal's structure and ground state.", "r²SCAN can give a metal moments that are too large, or that the real one lacks, and can choose the wrong order."], "caution": "Some of these results are doubtful; see the notes after them.", "structure": {"cell": {"a": 3.825, "b": 4.206, "c": 7.025}, "sites": [["Mn", "2a", 0, 0, 0], ["Rh", "4j", 0.5, 0, 0.273], ["As", "2c", 0.5, 0.5, 0]], "relaxed_in": "r²SCAN", "starting_structure": "a calculated one from the Alexandria database"}, "values": {"sites": {"Mn": {"Vzz_1e21_V_per_m2": 3.69, "asymmetry": 0.6, "isotope": "55Mn", "quadrupole_coupling_size_MHz": 29.5, "highest_NQR_line_MHz": 8.33}, "Rh": {"Vzz_1e21_V_per_m2": -1.16, "asymmetry": 0.02}, "As": {"Vzz_1e21_V_per_m2": 13.3, "asymmetry": 0.47, "Vzz_axis": "along b", "isotope": "75As", "quadrupole_coupling_size_MHz": 100, "highest_NQR_line_MHz": 51.9}}}, "ground_state": {"method": "r²SCAN", "program": "dft", "energy_above_hull_meV_per_atom": 105, "magnetic_order": "ferromagnetic"}, "notes_on_the_results": {"notes": ["By Löwdin's projections, As's p orbital along the axis of Vzz holds 1.14 electrons, and the two across it 1.22 each on average. These counts move charge from anions to cations, so they compare only between sites with like neighbours, and to about 0.03 electron. In our tests an imbalance of under 0.2 electron followed the gradient poorly.", "At Mn and Rh, a coarser mesh of k-points may change the gradient by up to a quarter, or by 0.04 × 10²¹ V/m² where it is small."]}, "run_times": {"this_property": ["r²SCAN single point with electric field gradients, 2 runs (4 atoms, spin-polarised): 78 s (6,912 k-points) and 2.8 min (18,000 k-points) on 16 vCPUs (Intel Xeon).", "r²SCAN single point (4 atoms, 3,888 k-points, spin-polarised): 54 s on 16 vCPUs (Intel Xeon).", "Together these used 80 vCPU-minutes."]}}